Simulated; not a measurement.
{"formula": "Hg2Zn2O2(SO4)2·H2O", "space_group": "Pbcm", "property": "electric field gradients and quadrupole couplings", "method": {"name": "r²SCAN", "program": "dft", "known_error": "These runs use's own PAW data, which differ from the ground state's."}, "notes": ["The gradients are for atoms at rest. Vzz is the tensor's principal value of largest size. A coupling is the size of eQVzz/h, for the isotope's tabulated quadrupole moment Q (Stone, IAEA, INDC(NDS)-0833, 2021). A site's number counts its element's sites in the structure's order.", "Spin–orbit coupling is left out, which can move the gradients at and beside Hg. In our tests it moved some heavy elements' by next to nothing, and Bi's in Bi₂Se₃ by over half.", "Our tests had no ²H. Where water or a CH₃, NH₃ or NH₄ group turns, a measured coupling is an average, and can be far smaller.", "The remaining notes are on the crystal's structure and ground state.", "The gap in r²SCAN is typically 20 to 30% too narrow, by our tests."], "caution": "Some of these results are doubtful; see the notes after them.", "values": {"sites": {"Hg1": {"Vzz_1e21_V_per_m2": -60.0, "asymmetry": 0.03, "Vzz_axis": "towards a neighbouring O", "isotope": "201Hg", "quadrupole_coupling_size_MHz": 561, "highest_NQR_line_MHz": 281}, "Hg2": {"Vzz_1e21_V_per_m2": -51.7, "asymmetry": 0.08, "Vzz_axis": "towards a neighbouring O", "isotope": "201Hg", "quadrupole_coupling_size_MHz": 484, "highest_NQR_line_MHz": 242}, "Zn": {"Vzz_1e21_V_per_m2": -1.15, "asymmetry": 0.63, "isotope": "67Zn", "quadrupole_coupling_size_MHz": 3.38, "highest_NQR_line_MHz": 0.952}, "H": {"Vzz_1e21_V_per_m2": 2.88, "asymmetry": 0.1, "isotope": "2H", "quadrupole_coupling_size_MHz": 0.199, "highest_NQR_line_MHz": 0.155}, "S": {"Vzz_1e21_V_per_m2": -1.19, "asymmetry": 0.77, "isotope": "33S", "quadrupole_coupling_size_MHz": 1.99, "highest_NQR_line_MHz": 1.09}, "O1": {"Vzz_1e21_V_per_m2": -9.28, "asymmetry": 0.9, "isotope": "17O", "quadrupole_coupling_size_MHz": 5.74, "highest_NQR_line_MHz": 1.54}, "O2": {"Vzz_1e21_V_per_m2": -9.08, "asymmetry": 0.64, "isotope": "17O", "quadrupole_coupling_size_MHz": 5.62, "highest_NQR_line_MHz": 1.58}, "O3": {"Vzz_1e21_V_per_m2": -10.1, "asymmetry": 0.19, "isotope": "17O", "quadrupole_coupling_size_MHz": 6.27, "highest_NQR_line_MHz": 1.87}, "O4": {"Vzz_1e21_V_per_m2": 13.4, "asymmetry": 0.09, "isotope": "17O", "quadrupole_coupling_size_MHz": 8.27, "highest_NQR_line_MHz": 2.48}, "O5": {"Vzz_1e21_V_per_m2": 14.2, "asymmetry": 0.17, "isotope": "17O", "quadrupole_coupling_size_MHz": 8.76, "highest_NQR_line_MHz": 2.61}, "O6": {"Vzz_1e21_V_per_m2": 13.9, "asymmetry": 0.11, "isotope": "17O", "quadrupole_coupling_size_MHz": 8.6, "highest_NQR_line_MHz": 2.57}, "O7": {"Vzz_1e21_V_per_m2": 13.8, "asymmetry": 0.23, "isotope": "17O", "quadrupole_coupling_size_MHz": 8.54, "highest_NQR_line_MHz": 2.54}}}, "structure": {"cell": {"a": 6.143, "b": 11.23, "c": 12.975}, "sites": [["Hg", "4d", 0.0273, 0.1719, 0.25], ["Hg", "4d", 0.2953, 0.9215, 0.25], ["Zn", "8e", 0.4767, 0.6682, 0.1259], ["H", "8e", 0.1897, 0.6912, 0.5297], ["S", "8e", 0.2337, 0.089, 0.5769], ["O", "4c", 0.7076, 0.25, 0], ["O", "4d", 0.2811, 0.7363, 0.25], ["O", "4d", 0.3352, 0.1037, 0.25], ["O", "8e", 0.0116, 0.1313, 0.5982], ["O", "8e", 0.2532, 0.5348, 0.1155], ["O", "8e", 0.2825, 0.0944, 0.0345], ["O", "8e", 0.3914, 0.164, 0.6349]], "relaxed_in": "r²SCAN", "starting_structure": "a measured one from the Crystallography Open Database"}, "ground_state": {"method": "r²SCAN", "program": "dft", "energy_above_hull_meV_per_atom": 0, "magnetic_order": "none"}, "notes_on_the_results": {"notes": ["We haven't compared a gradient at Hg1 and Hg2 with measurement, so the known error doesn't cover it.", "Where the asymmetry is near 1, Vzz's sign and axis say little."]}, "run_times": {"this_property": ["r²SCAN single point with electric field gradients (76 atoms, 54 k-points): 3.1 min on 4 vCPUs (Intel Xeon)."]}}